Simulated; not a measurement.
{"formula": "LuTaO4", "space_group": "P2/c", "property": "point defect", "of": {"defect": "Mn on Ta's site"}, "method": {"name": "HSE06 supercell at one k-point, with the atoms held where r²SCAN left them after a search in PBEsol, and corrected for its size", "program": "VASP 6.6.1, with our DFT code for the band gap and the permittivities, and pydefect 0.10.1 for the correction", "known_error": "Twelve levels of V to Ni in five semiconductors, none an oxide or halide, lay 0.2 eV too near the valence band on average and up to 0.75."}, "notes": ["Charges from +2 to −4 were calculated, in a supercell of 96 atoms whose images lie 10.9 Å apart. There, at one mean-value k-point, away from Γ, VASP relaxed 37 defect structures with PBEsol, and then, with r²SCAN, the best at each charge that the defect held. A relaxation stops, often at its first step in the second functional, once it is predicted to gain under 4 meV more in the first or 8 meV in the second, and that gain is counted. One that runs out of steps may have up to 50 meV left. The size correction (after Kumagai and Oba) uses a static permittivity of 14 to 26 by axis.", "The remaining notes are on the crystal's structure and ground state.", "In a wide-gap oxide of Ti, V, Nb, Ta, Mo or W, the gap in r²SCAN is typically 0 to 15% below the measured edge of absorption, by our tests.", "With spin–orbit coupling a gap in r²SCAN is usually too narrow, so it needn't be nearer the real one than the gap without."], "caution": "Some of these results are doubtful; see the notes after them.", "values": {"stable_charges": null, "transition_levels": null}, "structure": {"cell": {"a": 5.054, "b": 5.426, "c": 5.232, "beta": 96.04}, "sites": [["Lu", "2e", 0, 0.231, 0.25], ["Ta", "2f", 0.5, 0.6968, 0.25], ["O", "4g", 0.2476, 0.0832, 0.595], ["O", "4g", 0.2669, 0.4328, -0.001]], "relaxed_in": "r²SCAN", "starting_structure": "a calculated one from the Materials Project"}, "ground_state": {"method": "r²SCAN", "program": "our DFT code", "energy_above_hull_meV_per_atom": 0, "magnetic_order": "none"}, "notes_on_the_results": {"notes": ["VASP then ran HSE06 on seven of the defect's structures and on the perfect cell, with the atoms held. Those are the states that were stable in r²SCAN or might become so, and the hybrid hasn't tested any other charge. The valence-band top is the perfect cell's highest level, moved by r²SCAN's step from its k-point to the true top, and the gap of 5.8 eV is HSE06's by our DFT code. These values leave out spin–orbit coupling, which narrows the ground state's gap by 0.10 eV.", "Its levels in HSE06 aren't settled, since not every run finished soundly.", "Counting from the valence-band top, the study from r²SCAN's energies, in the same gap, has (+2/+1) at 0.37 eV; (+1/0) at 1.10 eV; (0/−1) at 1.84 eV; (−1/−2) at 3.50 eV; (−2/−3) at 4.21 eV; (−3/−4) at 5.75 eV. Not all of that study's levels are settled.", "These further numbers aren't settled. By HSE06's own states, at +2, 0, −1, −2, −3 and −4, (+2/0) lies 0.02 eV above the valence-band top, (0/−1) lies 1.23 eV above the valence-band top, (−1/−2) lies 2.81 eV below the conduction-band bottom and (−2/−3) lies 1.84 eV below the conduction-band bottom."]}, "run_times": {"this_property": ["Our DFT code, r²SCAN single point (12 atoms, 72 k-points): 11 s on 4 vCPUs (Intel Xeon).", "Our DFT code, HSE06 single point with band energies (12 atoms, 40 k-points, bands at 5 k-points): 46 s on 16 vCPUs (AMD EPYC).", "Our DFT code, r²SCAN single point with band energies (12 atoms, 126 k-points, bands at 4 k-points): 14 s on 4 vCPUs (Intel Xeon Platinum 8259CL).", "Our DFT code, r²SCAN DFPT Γ-point phonons, permittivity and Born charges with their ground state (12 atoms, 72 k-points, further k-points of its own for the field's response): 4 s on one H100 GPU.", "pydefect, finite-size charge corrections, 41 runs: 2 to 4 s each on 4 vCPUs, summing to 1.8 min.", "Its runs, timed or not, include those on the perfect crystal, and the semilocal search for the defect's structures."]}}